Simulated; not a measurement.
{"formula": "RaSbO2At", "space_group": "Cmcm", "property": "spin–orbit splittings at the band edges", "method": {"name": "r²SCAN with spin–orbit coupling", "program": "dft", "known_error": "In our tests on 11 semiconductors with no atom heavier than tellurium, r²SCAN's split-off energies were typically 5% under the measured ones (in Carrier and Wei, arXiv:cond-mat/0403409), while its gaps are usually too narrow, and its spin splittings have had only one test against measurement (Sakano et al., arXiv:1205.3005)."}, "notes": ["The bands, and so the gap, were made self-consistent with spin–orbit coupling, with no atom moved.", "The crystal has an inversion, which with time reversal keeps every level twofold, so no band's spins are split.", "Coordinates of k are in the reciprocal axes of the conventional cell.", "The remaining notes are on the crystal's structure and ground state.", "Nearly all the compounds of At and Ra from which the hull is built are copies of like elements' compounds, so a missing competing phase is likelier than usual.", "Spin–orbit coupling, left out unless a result names it, is strong in At. In our r²SCAN tests it raised four astatides' formation energies by 0.2 eV per At atom, lowered KAtF₄'s by as much, and narrowed the astatides' gaps by up to 0.9 eV.", "The gap in r²SCAN+rVV10 is typically 20 to 30% too narrow, by our tests.", "With spin–orbit coupling a gap in r²SCAN+rVV10 is usually too narrow, so it needn't be nearer the real one than the gap without."], "structure": {"cell": {"a": 6.192, "b": 15.174, "c": 5.662}, "sites": [["Ra", "4c", 0, 0.1052, 0.25], ["Sb", "4c", 0, 0.4415, 0.25], ["O", "8e", 0.2928, 0, 0], ["At", "4c", 0, 0.7459, 0.25]], "relaxed_in": "r²SCAN+rVV10", "starting_structure": "a guess, made by putting other elements into another crystal's structure, with its cell estimated from like compounds, by learned potentials and a fit to DFT's volumes"}, "values": {"r²SCAN_gap_without_the_coupling_eV": 2.73, "r²SCAN_gap_with_the_coupling_eV": 2.15, "valence_top_at": "Γ", "conduction_bottom_at": "near k = (0.31, 0.01, 0)", "valence_spin_splitting_meV": 0, "valence_spin_splitting_coefficient_α_eV_Å": 0, "conduction_spin_splitting_meV": 0, "conduction_spin_splitting_coefficient_α_eV_Å": 0}, "ground_state": {"method": "r²SCAN+rVV10", "program": "dft", "energy_above_hull_meV_per_atom": 0, "magnetic_order": "none"}, "notes_on_the_results": {"notes": ["Without the coupling, neither edge is a threefold level that lies clear of the other bands, so no split-off energy is given."]}, "run_times": {"this_property": ["r²SCAN single point, 2 runs (10 atoms): 21 s (36 k-points) and 42 s (160 k-points) on 4 vCPUs (Intel Xeon).", "r²SCAN single point with band energies, 3 runs (10 atoms, 36 k-points): from 25 s (bands at 10 k-points) to 49 s (bands at 64 k-points) on 4 vCPUs (Intel Xeon), summing to 1.8 min.", "r²SCAN+SOC single point with band energies (10 atoms, 36 k-points, with a search for the band edges over many further k-points): 5.8 min on 16 vCPUs (Intel Xeon).", "Together these used 1.7 vCPU-hours."]}}